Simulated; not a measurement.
{"formula": "Ag12InAl3", "space_group": "P4/mmm", "property": "relaxed structure and formation energy", "method": {"name": "r²SCAN", "program": "dft", "known_error": "On alloys and other crystals with few anions or none in our tests, it missed measured formation enthalpies by 0.05 eV per atom and volumes by 1.5% on average. Its competing phases and elements may have used any of our builds. Put on one zero, their energies agreed within 0.13 meV per atom in nine of ten, but about one magnetic run in fifty ended in another state."}, "notes": ["A learned potential took the relaxation's first steps, and DFT finished it. No distortion of lower symmetry was looked for, except any that an order of spins or orbitals brings, so the crystal may be unstable against one.", "The hull is built from a list of measured and predicted phases of these elements, in the same method. Most of those were relaxed by a learned potential and then loosely by DFT, which in a few left the potential's cell as it was.", "In our tests the cohesive energies of 22 transition metals missed by 0.4 eV per atom on average, and a compound carries its elements' errors in proportion.", "The states at the Fermi level are averaged over about 0.1 eV.", "A label such as Ag1 counts that element's sites, in the structure's order.", "The formation energy is relative to fcc Ag, tetragonal In and fcc Al.", "Our list of phases has no other structure of this formula, so none was compared."], "values": {"formation_energy_eV_per_atom": -0.024, "energy_above_hull_meV_per_atom": 39, "cohesive_energy_eV_per_atom": 3.0, "band_gap_eV": 0.0, "states_at_fermi_level_per_eV_per_atom": 0.28, "unenhanced_sommerfeld_coefficient_mJ_per_K2_per_mol_of_atoms": 0.66, "density_g_per_cm3": 9.06, "volume_Å3_per_atom": 17.07, "magnetic_order": "none", "dimensions_of_bonding": 3, "is_polar": false, "nearest_neighbours_Å": {"Ag–Al": 2.84, "Ag–Ag": 2.85, "Ag–In": 2.92}, "neighbours": {"Ag1": "4 In at 2.92 Å and 8 Ag at 2.97 Å [cuboctahedron]", "Ag2 and Ag3": "8 Ag at 2.85 Å and 4 Al at 2.92 Å [cuboctahedron]", "Ag4": "2 Al at 2.84 Å, 8 Ag (2 at 2.85, 4 at 2.92 and 2 at 2.97 Å) and 2 In at 2.97 Å [cuboctahedron]", "Ag5": "8 Ag (4 at 2.85 and 4 at 2.92 Å) and 4 Al at 2.85 Å [cuboctahedron]", "In": "12 Ag (4 at 2.92 and 8 at 2.97 Å) [cuboctahedron]", "Al1 and Al2": "12 Ag at 2.84 to 2.92 Å [cuboctahedron]"}, "shortest_distances_of_other_pairs_Å": {"Al–Al": 3.93}, "lowest_mixture_of_other_formulas": [{"formula": "Ag4Al", "space_group": "P2_13", "share_of_atoms": 0.781, "formation_energy_eV_per_atom": -0.062, "structure_is_by_analogy": true}, {"formula": "Ag3Al", "space_group": "R3", "share_of_atoms": 0.125, "formation_energy_eV_per_atom": -0.064, "structure_is_from": "the Materials Project"}, {"formula": "AgIn2", "space_group": "Fm-3m", "share_of_atoms": 0.094, "formation_energy_eV_per_atom": -0.066, "structure_is_by_analogy": true}], "energy_above_that_mixture_meV_per_atom": 39}, "structure": {"cell": {"a": 4.125, "c": 16.053}, "sites": [["Ag", "1a", 0, 0, 0], ["Ag", "1b", 0, 0, 0.5], ["Ag", "2g", 0, 0, 0.2554], ["Ag", "4i", 0, 0.5, 0.1331], ["Ag", "4i", 0, 0.5, 0.3778], ["In", "1c", 0.5, 0.5, 0], ["Al", "1d", 0.5, 0.5, 0.5], ["Al", "2h", 0.5, 0.5, 0.2552]], "relaxed_in": "r²SCAN", "before_relaxation": {"source": "a calculated one from the Alexandria database", "space_group": "P4/mmm", "cell": {"a": 4.115, "c": 16.651}, "sites": [["Ag", "1a", 0, 0, 0], ["Ag", "1b", 0, 0, 0.5], ["Ag", "2g", 0, 0, 0.2552], ["Ag", "4i", 0, 0.5, 0.133], ["Ag", "4i", 0, 0.5, 0.3774], ["In", "1c", 0.5, 0.5, 0], ["Al", "1d", 0.5, 0.5, 0.5], ["Al", "2h", 0.5, 0.5, 0.2542]]}}, "notes_on_the_results": {"notes": ["The AgIn₂ in the mixture lies 19 meV per atom below a measured form, which is in space group I4/mcm (COD 1509415).", "No lower state came from starting with parallel or opposed spins."]}, "run_times": {"relaxation_and_ground_state": ["The learned potential PET-MAD, first guess at the structure, which DFT may not use (16 atoms): 14 s on 4 vCPUs (AMD EPYC).", "r²SCAN single point, 6 runs (16 atoms): from 9 s (144 k-points, light settings) to 29 s (144 k-points, spin-polarised, light settings) on 4 vCPUs, summing to 1.9 min.", "r²SCAN single point, 5 runs: from 9 s (16 atoms, 726 k-points) to 46 s (32 atoms, 72 k-points, spin-polarised, light settings) on 16 vCPUs, summing to 2.3 min.", "r²SCAN relaxation, 2 runs (16 atoms): 16 s (243 k-points, 8 steps) and 24 s (726 k-points, 7 steps) on 16 vCPUs.", "r²SCAN single point with band energies (16 atoms, 196 k-points, bands at 102 k-points): 23 s on 16 vCPUs (Intel Xeon).", "Together these used 62 vCPU-minutes."]}}